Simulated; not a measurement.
{"formula": "Sr2TaO3N", "space_group": "Cmcm", "property": "electronic permittivity and Born charges", "method": {"name": "HSE06 perturbation theory, with the ions held, on the structure from r²SCAN", "program": "dft", "known_error": "In our tests of HSE06 on 19 crystals without moments, the electronic permittivity was typically 2% from the measured one, and at worst 35% too low."}, "notes": ["The indices and the reflectance, at normal incidence, hold well below the gap and above the vibrations, and the polarisability is by Clausius and Mossotti's relation. A single permittivity is a mean over directions, and the single index and the reflectance follow from the mean electronic permittivity. The principal indices are listed lowest first, and the birefringence is their spread.", "Tensors have x along a and y in the plane of a and b, and a Born tensor is that of the atom at its site's listed position, with a row for each direction of the field. An element's sites are numbered in the structure's order.", "The values leave out spin–orbit coupling.", "The remaining notes are on the crystal's structure and ground state.", "The gap in r²SCAN is typically 20 to 30% too narrow, by our tests."], "caution": "Some of these results are doubtful; see the notes after them.", "values": {"electronic_permittivity": 4.69, "refractive_index": 2.17, "principal_refractive_indices": [1.992, 2.151, 2.342], "birefringence": 0.35, "reflectance_below_the_gap": 0.136, "electronic_polarisability_Å3_per_formula_unit": 13.6, "electronic_permittivity_tensor": [[3.97, 0, 0], [0, 4.63, 0], [0, 0, 5.49]], "born_charges_e": [{"site": "Sr", "mean": 2.44, "tensor": [[2.71, 0.08, 0], [-0.1, 2.36, 0], [0, 0, 2.26]]}, {"site": "Ta", "mean": 7.33, "tensor": [[5.2, 0, 0], [0, 7.55, 0], [0, 0, 9.23]]}, {"site": "O1", "mean": -3.02, "tensor": [[-1.64, 0, 0], [0, -4.08, 1.63], [0, 1.02, -3.36]]}, {"site": "O2", "mean": -2.59, "tensor": [[-3.74, -0.19, 0], [-0.48, -2.05, 0], [0, 0, -1.98]]}, {"site": "N", "mean": -4.01, "tensor": [[-1.51, 0, 0], [0, -4.08, -1.99], [0, -3.35, -6.44]]}]}, "structure": {"cell": {"a": 12.502, "b": 5.778, "c": 5.718}, "sites": [["Sr", "8g", 0.1444, 0.2299, 0.25], ["Ta", "4c", 0, 0.7319, 0.25], ["O", "4a", 0, 0, 0], ["O", "8g", 0.1604, 0.775, 0.25], ["N", "4b", 0, 0.5, 0]], "relaxed_in": "r²SCAN", "starting_structure": "a calculated one from the Open Quantum Materials Database"}, "ground_state": {"method": "r²SCAN", "program": "dft", "energy_above_hull_meV_per_atom": 0, "magnetic_order": "none"}, "notes_on_the_results": {"notes": ["Those differ slightly, which adds to the error of any difference between the runs, and can by itself fail a check.", "The field's k-mesh was a little too coarse. So HSE06's response is corrected by two thirds of the change that r²SCAN shows from that mesh to a converged one, since HSE06's electronic permittivity changed by about that share in our tests. Uncorrected, the mean electronic permittivity is 4.62.", "Where the gap without exact exchange is narrow or closed, as it is here, HSE06's electronic permittivity can be far off.", "The structure's stability wasn't tested in HSE06. In r²SCAN a vibration at Γ is imaginary, at 62i cm⁻¹."]}, "run_times": {"this_property": ["HSE06 single point (14 atoms, 36 k-points): 13 s on 16 vCPUs (AMD EPYC).", "HSE06 DFPT permittivity and Born charges with their ground state (14 atoms, 36 k-points): 10 min on 16 vCPUs (AMD EPYC).", "r²SCAN DFPT permittivity and Born charges with their ground state (14 atoms, 36 k-points): 50 s on 16 vCPUs (AMD EPYC).", "r²SCAN DFPT permittivity and Born charges with their ground state (14 atoms, 120 k-points, further k-points of its own for the field's response): 37 s on 16 vCPUs (AMD EPYC).", "Together these used 3.2 vCPU-hours."]}}